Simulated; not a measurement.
{"step": "BH2* → BH* + H*", "face": "Ru(10-15)", "about": "Part of a network of reactions for the thermal atomic layer deposition of Ru on itself. The slab was cut from the crystal at rev-vdW-DF2's lattice (a = 2.711, c = 4.276 Å), and is 7.2 Å thick, with its lowest 50% of atoms held. It has narrow (0001) terraces, between steps of both close-packed sorts. In rev-vdW-DF2's tests of this slab with Cl, CO and an adatom, a finer k-mesh than the energies' moved an energy of adsorption by up to 0.01 eV (0.6%), a wider cell (where the site was the same) by 0.01 eV (0.6%), and more held layers by 0.13 eV (7.0%), where the percentages are of those energies' mean size.", "method": "Plane-wave PAW DFT in our DFT code. rev-vdW-DF2 made the structures and vibrations, from starts that learned potentials proposed, and r²SCAN+rVV10, optB88-vdW and RPBE are single points on those structures. optB88-vdW is close kin to rev-vdW-DF2, so their agreement shows little, and RPBE has no dispersion, so it binds large fragments too weakly. A star marks what is adsorbed. Each fragment is alone in its cell on a clean face, where a film that grows is crowded and rough. Energies are electronic, with no zero-point energy unless they say so. The slab is Ru80, with its lowest 40 atoms held, in a cell of 1.35 nm² by 22.5 Å, with a dipole correction. Its k-mesh is 2×2 shifted for structures and 3×3 for energies, which are extrapolated from a Gaussian smearing of 0.2 eV. Each energy had a search for lower electronic states. rev-vdW-DF2's also tested for a magnet, and the other methods have spin only where it found one. Wavenumbers are with the slab held still, so by the reduced mass the stretch of a bond to one of its atoms is too low, by up to about half where that atom is much the lighter. Reactants and products are each at their lowest found, and apart, from runs that aren't among those timed here. Atoms count as bonded within 1.22 times the sum of their covalent radii plus 0.1 Å, and hollows of different stacking aren't told apart.", "search": "The learned potential PET-MAD began 18 scans and 40 guesses with the bonds half made, and refined the lowest, which it also tried at 24 other places. Another learned potential climbed from 32 copies of the lowest tops. DFT tried 3 of the lowest paths, and a lower one may exist. Moves between sites and conformers are taken to be faster than the step. One calculator jumped between all these structures, which is the likely cause of any warning on its trajectory's energy.", "known_errors": ["Against 15 barriers of small molecules on Ru, Rh, Ir and NiAl, derived from measurements (three are those of functionals that match molecular beams, one of them RPBE), the mean absolute error was 0.41 eV (46% of the mean size) in rev-vdW-DF2, 0.50 (55%) in r²SCAN+rVV10, 0.35 (39%) in optB88-vdW and 0.16 (18%) in RPBE. On average rev-vdW-DF2 put the 7 from the gas 0.56 eV (77%) too low, the 5 splittings on the surface 0.29 eV (31%) too low and the 3 recombinations 0.28 eV (22%) too high. In rev-vdW-DF2, 29 differences between them of over 0.2 eV (0.87 on average) were 58% off, and 86% had the right sign. So rev-vdW-DF2 missed our pass mark (0.2 eV and 25%, with differences under 50% off and 85% right in sign). RPBE met it. Trends between faces are barely tested. No measured case had a halogen, a precursor or a large ligand, or was on Mo or a silicide.", "A random 162 steps were searched again on PET-MAD alone, about three times as hard and from another seed. In rev-vdW-DF2 its top was over 0.1 eV lower (about 14% of a typical barrier) in 24, and that much higher in 11. Only 10 of the lower ones were converged saddles that lead to the products, and those were at most 0.5 eV lower.", "As a test of the program alone, VASP made r²SCAN+rVV10 single points on the same structures for 1099 steps of smaller fragments without spin. Its barriers differed from our DFT code's by a mean 0.004 eV (0.6% of their mean size), and by at most 0.03."], "outcome": "The top is a saddle that was converged on DFT's forces, with a negative curvature along its mode. DFT relaxations from its two sides gave the structures before and after it. Those could stop at 0.05 eV/Å, so either may be a shelf and no true minimum.", "top_above_the_reactants_eV": {"rev-vdW-DF2": 0.16, "r²SCAN+rVV10": 0.15, "optB88-vdW": 0.17, "RPBE": 0.14, "range": "0.03 eV, 19% of their mean size (0.02 eV without RPBE)"}, "reaction_energy_eV": {"rev-vdW-DF2": -0.2, "r²SCAN+rVV10": -0.29, "optB88-vdW": -0.17, "RPBE": -0.2, "range": "0.12 eV, 56% of their mean size (0.12 eV without RPBE)", "signs": "agree"}, "rates": {"about": "By transition-state theory, at kT/h over the highest in free energy of the top and the two sides, with no tunnelling, diffusion or count of equivalent paths. Where two fragments meet, a constant is per site, and is to be multiplied by both coverages. The adsorbate's atoms vibrate harmonically on a rigid slab, with imaginary modes and those under 50 cm⁻¹ raised to that, which understates the entropy of what is loosely bound.", "°C": [200, 300, 400], "forward": {"rev-vdW-DF2_zero_point_change_to_the_top_eV": -0.05, "rev-vdW-DF2_prefactor_over_the_top_at_300_°C_per_s": "1.0e+13", "log10_rate_constant_per_s": {"rev-vdW-DF2": [11.8, 12.1, 12.3], "r²SCAN+rVV10": [11.9, 12.1, 12.3], "optB88-vdW": [11.7, 12.0, 12.2], "RPBE": [12.0, 12.2, 12.4], "range": [0.3, 0.2, 0.2], "range_without_RPBE": [0.2, 0.1, 0.1]}}, "backward": {"rev-vdW-DF2_zero_point_change_to_the_top_eV": -0.03, "rev-vdW-DF2_prefactor_over_the_top_at_300_°C_per_s": "6.9e+12", "log10_rate_constant_per_s": {"rev-vdW-DF2": [9.2, 9.9, 10.3], "r²SCAN+rVV10": [8.3, 9.2, 9.7], "optB88-vdW": [9.4, 10.1, 10.5], "RPBE": [9.4, 10.0, 10.5], "range": [1.1, 0.9, 0.8], "range_without_RPBE": [1.1, 0.9, 0.8]}}}, "in_rev-vdW-DF2": {"apart": {"BH2*": "B to 5 Ru; H to 1 Ru", "BH*": "B to 4 Ru; H to 1 Ru", "H*": "H to 2 Ru"}, "along_the_path": {"before": {"eV_against_the_top_on_the_structures_mesh": -0.15, "parting_B1–H3_Å": 1.35, "bonded": "B to 5 Ru; H to 1 Ru"}, "top": {"eV_against_the_top_on_the_structures_mesh": 0.0, "parting_B1–H3_Å": 1.86, "bonded": "B to 5 Ru; H to 2 Ru"}, "after": {"eV_against_the_top_on_the_structures_mesh": -0.25, "parting_B1–H3_Å": 3.12, "bonded": "B to 5 Ru; H to 1 Ru; H to 3 Ru"}}, "at_the_top": {"bonds_to_the_slab_Å": {"B1–Ru(s)": [2.13, 2.13, 2.42, 2.42, 2.44], "H3–Ru(s)": [1.85, 1.85]}, "own_bonds_Å": {"B1–H2": 1.29}, "bader_charge_e": -0.34, "bader_charges_e": {"B1": 0.38, "H2": -0.49, "H3": -0.23}, "work_function_eV": {"clean": 4.87, "with_it": 4.93}, "d_band_centre_of_the_bonded_atoms_when_clean_eV": -1.45, "largest_move_of_a_slab_atom_Å": 0.12, "wavenumbers_cm-1": "578i 244 386 431 558 677 839 1267 1931", "structure_Å": "B1 0.00 0.00 0.04; H2 -0.98 -0.11 0.87; H3 1.52 0.17 1.10; Ru(s) -0.31 1.39 -1.54; Ru(s) 0.00 -1.43 -1.54; Ru(s) -2.32 -0.25 -0.67; Ru(s) 1.87 1.52 -0.10; Ru(s) 2.16 -1.09 -0.10"}}, "run_times": ["a search for a fragment's poses with the learned potential PET-MAD (83 atoms): 115 s on 16 vCPUs (Intel Xeon).", "a search for a step's saddles with the learned potential PET-MAD (83 atoms): 359 s on 16 vCPUs (Intel Xeon).", "rev-vdW-DF2 search for a saddle and its ends in our DFT code, with the learned potential PET-MAD choosing the steps (83 atoms): 1,015 s on 16 vCPUs (AMD EPYC).", "rev-vdW-DF2 relaxation of a slab in our DFT code (80 atoms): 45 s on 16 vCPUs (AMD EPYC).", "rev-vdW-DF2 single point on a slab in our DFT code, with a search for lower electronic states, 3 runs (80 to 83 atoms): 29 to 580 s each on 16 vCPUs (AMD EPYC, Intel Xeon).", "r²SCAN+rVV10 single point on a slab in our DFT code, with a search for lower electronic states, 2 runs (80 to 83 atoms): 156 to 460 s each on 16 vCPUs (AMD EPYC, Intel Xeon).", "optB88-vdW single point on a slab in our DFT code, with a search for lower electronic states, 2 runs (80 to 83 atoms): 54 to 76 s each on 16 vCPUs (AMD EPYC).", "RPBE single point on a slab in our DFT code, with a search for lower electronic states, 2 runs (80 to 83 atoms): 37 to 54 s each on 16 vCPUs (AMD EPYC).", "searches for saddles and their ends with a learned potential, and not DFT (83 atoms): 14 s on one shared H100.", "rev-vdW-DF2 force constants of an adsorbate by finite differences in our DFT code (83 atoms): 724 s on 16 vCPUs (Intel Xeon)."]}